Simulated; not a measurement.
{"material": "amorphous SiO₂/largely crystalline HfO₂ with an oxide layer of 75% U and 25% Te", "family": "dipole layers between amorphous silica and largely crystalline hafnia", "design": {"dopant": "Te", "codopant": "U", "share": 75}, "added_cations_1e14_per_cm2": {"Te": 1.81, "U": 5.44}, "method": "Learned potentials made this structure. NEP89 quenched the two films, and PET-MAD relaxed them, and then, with every mass set to 25 u, melted the middle of the stack at 5000 K, held it at 3200 K for 4.5 ps, cooled it to 1400 K in 9 ps and then to 100 K, and relaxed it. r²SCAN at 500 eV (PAW, Γ point, dipole correction) then relaxed it for up to 12 steps, towards 0.12 eV/Å. Atoms tagged 0 stayed where the potentials put them, and those tagged 2 moved as one body. The undoped stacks' and crystalline oxides' values were calculated beforehand in the DFT code, with the same PAW files. A threshold shift is the vacuum step of a blank, which is the same stack with a layer of HfO₂, less this stack's.", "check_against_measurements": "This method missed its check: for six elements, differences between mean shifts were 0.32 V off, where 0.25 was allowed and predicting no change gives 0.44. That supports a large change's direction, and not its size. The other quantities are unchecked. No measured shift was compared for Te. No measured shift was compared for U.", "limits": "There is no silicon channel, gate metal or fixed charge, and the layer was put at the interface by hand. The potentials have no explicit long-range electrostatics. PET-MAD's energies favour large dipoles more than r²SCAN's do, so it probably exaggerates differences between layers. The slab's free faces can set its gap. The melt's height is fixed by an assumed volume for each oxide, which the added thickness mostly repeats.", "note": "This is one small glass. Its step scatters from glass to glass by 0.6 to 1.2 V, depending on the layer, so only the mean of many is a prediction. A state's shares are as the DFT code divides it among the atoms, and another division would give other shares.", "zero_of_the_shifts": "The blank only adds HfO₂ to HfO₂, which should shift nothing, yet its vacuum step lies 0.26 ± 0.05 V from that of the stack with no layer, for an unknown cause. So the zero of these shifts is unsure by about that much, and those from the blank were mostly more negative than the measured ones.", "threshold_shift_of_all_cells_V": {"mean": -0.305, "standard_error": 0.071, "cells": 121, "mean_from_the_stack_with_no_layer": -0.029}, "r2SCAN": {"vacuum_step_hafnia_less_silica_eV": -1.708, "slab_gap_eV": 1.678, "highest_filled_state_shares": {"O": 0.84, "Si": 0.01, "Hf": 0.01, "U": 0.07, "Te": 0.07}, "lowest_empty_state_shares": {"O": 0.11, "Si": 0.0, "Hf": 0.0, "U": 0.88, "Te": 0.0}, "threshold_shift_V": 0.286, "largest_force_left_eV_per_angstrom": 0.789, "dopants": {"Te": {"effective_coordination_number": 3.28, "oxygen_bond_angstrom": 1.909, "share_of_its_oxygens_on_Si": 0.0, "share_of_its_oxygens_on_Hf": 0.29}, "U": {"effective_coordination_number": 5.13, "oxygen_bond_angstrom": 2.045, "share_of_its_oxygens_on_Si": 0.21, "share_of_its_oxygens_on_Hf": 0.45}}, "Si_O_Si_bridges": 44, "oxygens_on_one_Si": 8, "O_O_bonds": 0}, "structure_from_the_learned_potentials": {"cell_angstrom": [10.5, 10.5, 31.0], "elements": "O O Si O O O O O O Si Si O Si Si Si O O O Si O O O Si O O O Si Si O O Si O O O Si O Si O O Si O O O O O Si O Si O Si Si O O Si Si Si O O O O O Si O O O O Si Si O O O O Hf Hf O Hf O O Hf O Hf O O Hf Hf O Hf O Hf O O O O O O Hf O O O O O Hf O Hf O O Hf Hf O O Hf O O O O O O O O O Hf O O O O Hf O O Hf Hf Hf O O Hf O Hf Hf O O O O O Hf O O O O O O O U O O O U O O O O Te O O U U O O O Te O O O U O U", "tags": "100001000111110101000100000111101001000111011101100111001001000100101010111212121111222121222211111122111121212122212122121122121111222222221122111111111111111111111111111111", "positions_angstrom": [[5.372, 4.515, 10.446], [2.27, 1.735, 8.684], [4.449, 5.534, 6.486], [8.019, 7.15, 5.493], [8.524, 3.012, 6.718], [9.852, 5.742, 10.402], [5.318, 6.712, 5.745], [0.569, 9.319, 8.934], [6.514, 10.289, 7.984], [3.045, 0.832, 9.858], [2.122, 7.984, 12.539], [5.644, 8.471, 9.836], [2.942, 3.967, 13.514], [5.672, 0.711, 11.732], [6.81, 8.898, 8.801], [8.111, 5.177, 15.031], [5.598, 1.404, 6.121], [8.315, 9.061, 9.433], [6.651, 0.181, 6.386], [6.735, 7.722, 7.691], [9.37, 0.597, 8.137], [7.178, 1.376, 11.472], [8.494, 4.187, 7.831], [1.124, 5.967, 8.609], [9.398, 8.479, 7.184], [2.342, 7.92, 7.462], [1.857, 1.486, 7.096], [10.114, 6.327, 11.89], [2.002, 1.257, 11.051], [2.464, 7.836, 14.1], [8.217, 4.519, 13.503], [7.057, 4.287, 8.531], [1.73, 3.276, 12.675], [2.818, 5.676, 6.392], [5.484, 4.293, 8.876], [9.984, 2.162, 11.484], [4.62, 2.615, 6.618], [8.17, 0.663, 5.949], [8.886, 5.684, 7.414], [5.022, 8.287, 11.331], [4.961, 8.013, 17.974], [5.411, 6.809, 11.863], [1.88, 10.378, 6.864], [3.388, 8.328, 11.562], [4.23, 4.461, 12.651], [0.219, 4.757, 9.444], [4.791, 5.529, 8.081], [1.072, 2.58, 11.367], [5.826, 2.578, 18.915], [1.972, 9.331, 8.097], [1.638, 6.504, 7.142], [4.564, 0.996, 10.519], [5.104, 0.603, 20.097], [5.471, 5.179, 11.927], [9.27, 1.555, 6.814], [6.573, 7.714, 6.072], [9.587, 5.162, 12.896], [0.367, 1.914, 6.537], [4.869, 4.063, 5.886], [0.6, 4.741, 16.004], [4.868, 2.918, 8.22], [9.285, 6.987, 6.532], [3.149, 9.836, 9.089], [6.884, 4.891, 12.656], [9.59, 3.572, 8.859], [6.321, 9.27, 5.599], [8.613, 1.711, 12.301], [9.541, 9.507, 8.44], [1.018, 9.234, 12.504], [3.066, 2.214, 6.299], [1.217, 3.774, 10.244], [0.346, 6.641, 6.141], [2.898, 7.467, 18.856], [8.027, 4.901, 21.242], [1.222, 8.662, 19.242], [3.047, 0.732, 23.969], [6.351, 3.381, 21.68], [8.297, 9.823, 23.491], [4.78, 9.69, 21.414], [6.545, 7.418, 25.504], [1.763, 6.528, 15.545], [5.12, 1.302, 13.138], [2.28, 6.01, 17.493], [10.105, 1.786, 19.92], [10.046, 5.979, 23.981], [3.043, 4.605, 25.454], [8.3, 3.314, 25.077], [3.665, 3.3, 20.336], [4.798, 8.566, 25.075], [8.364, 0.524, 19.842], [1.298, 7.095, 23.688], [4.795, 1.85, 23.684], [4.797, 7.097, 23.686], [3.044, 9.856, 25.437], [1.213, 6.697, 12.027], [8.329, 9.684, 21.36], [3.408, 0.114, 18.209], [6.43, 6.018, 21.915], [10.265, 2.41, 18.051], [10.379, 7.175, 15.133], [10.045, 7.417, 25.503], [3.047, 5.978, 23.981], [3.072, 0.37, 21.878], [1.292, 4.909, 21.38], [7.976, 3.424, 17.453], [8.988, 0.323, 13.024], [6.546, 5.982, 23.978], [4.886, 4.795, 21.236], [10.05, 2.165, 25.497], [3.4, 2.884, 14.613], [8.297, 8.569, 25.075], [8.355, 2.907, 13.378], [8.302, 4.574, 23.498], [1.301, 1.849, 23.679], [1.292, 9.821, 23.49], [4.542, 2.077, 16.997], [6.549, 9.861, 25.447], [3.248, 8.617, 20.698], [4.802, 9.822, 23.491], [10.051, 4.607, 25.455], [1.42, 9.78, 21.095], [3.047, 2.162, 25.504], [6.682, 0.459, 21.934], [9.236, 8.1, 17.7], [4.792, 4.571, 23.498], [4.796, 3.314, 25.079], [9.98, 5.593, 21.831], [6.547, 4.608, 25.449], [6.846, 1.917, 20.436], [6.331, 6.967, 19.395], [10.124, 7.315, 19.412], [0.792, 3.491, 20.153], [8.295, 7.098, 23.686], [10.049, 0.73, 23.971], [6.547, 2.168, 25.5], [1.297, 8.565, 25.075], [6.547, 0.732, 23.972], [3.049, 7.415, 25.507], [10.046, 9.859, 25.446], [8.298, 1.849, 23.684], [8.62, 3.086, 20.518], [1.367, 6.218, 19.857], [1.299, 3.314, 25.077], [1.297, 4.57, 23.496], [6.525, 8.65, 20.701], [6.24, 2.86, 15.31], [0.46, 10.015, 15.24], [2.347, 2.963, 17.857], [5.841, 10.124, 15.982], [9.858, 5.653, 18.091], [8.61, 6.821, 16.274], [4.423, 6.362, 19.837], [2.294, 8.37, 16.828], [8.307, 6.671, 20.118], [0.811, 4.215, 17.865], [6.475, 4.938, 19.675], [10.081, 0.548, 21.791], [3.09, 5.578, 21.929], [1.408, 0.825, 19.857], [5.07, 8.413, 16.024], [7.212, 6.299, 17.632], [3.112, 0.163, 15.44], [9.896, 9.07, 13.712], [4.808, 1.504, 15.173], [8.467, 8.76, 14.895], [5.702, 9.59, 12.049], [9.997, 8.584, 21.068], [1.725, 10.207, 16.652], [9.266, 7.659, 12.256], [2.49, 5.263, 14.309], [6.537, 7.392, 15.517], [3.606, 1.746, 19.118], [4.784, 4.879, 17.03], [6.308, 3.987, 17.272]]}, "structure_after_r2SCAN": {"cell_angstrom": [10.5, 10.5, 31.0], "elements": "O O Si O O O O O O Si Si O Si Si Si O O O Si O O O Si O O O Si Si O O Si O O O Si O Si O O Si O O O O O Si O Si O Si Si O O Si Si Si O O O O O Si O O O O Si Si O O O O Hf Hf O Hf O O Hf O Hf O O Hf Hf O Hf O Hf O O O O O O Hf O O O O O Hf O Hf O O Hf Hf O O Hf O O O O O O O O O Hf O O O O Hf O O Hf Hf Hf O O Hf O Hf Hf O O O O O Hf O O O O O O O U O O O U O O O O Te O O U U O O O Te O O O U O U", "tags": "100001000111110101000100000111101001000111011101100111001001000100101010111212121111222121222211111122111121212122212122121122121111222222221122111111111111111111111111111111", "positions_angstrom": [[5.357, 4.512, 10.442], [2.27, 1.735, 8.684], [4.449, 5.534, 6.486], [8.019, 7.15, 5.493], [8.524, 3.012, 6.718], [9.77, 5.745, 10.329], [5.318, 6.712, 5.745], [0.569, 9.319, 8.934], [6.514, 10.289, 7.984], [3.007, 0.826, 9.856], [1.986, 8.01, 12.386], [5.648, 8.477, 9.845], [2.899, 3.946, 13.49], [5.595, 0.704, 11.742], [6.81, 8.898, 8.801], [8.058, 5.12, 14.993], [5.598, 1.404, 6.121], [8.314, 9.06, 9.435], [6.651, 0.181, 6.386], [6.735, 7.722, 7.691], [9.37, 0.597, 8.137], [7.108, 1.335, 11.472], [8.494, 4.187, 7.831], [1.124, 5.967, 8.609], [9.398, 8.479, 7.184], [2.342, 7.92, 7.462], [1.857, 1.486, 7.096], [10.008, 6.287, 11.829], [1.934, 1.234, 11.029], [2.261, 7.908, 13.972], [8.156, 4.486, 13.463], [7.057, 4.287, 8.531], [1.692, 3.214, 12.689], [2.818, 5.676, 6.392], [5.484, 4.293, 8.876], [9.927, 2.143, 11.492], [4.62, 2.615, 6.618], [8.17, 0.663, 5.949], [8.886, 5.684, 7.414], [4.944, 8.274, 11.298], [4.767, 8.037, 17.786], [5.312, 6.798, 11.863], [1.88, 10.378, 6.864], [3.3, 8.298, 11.466], [4.197, 4.404, 12.633], [0.203, 4.76, 9.428], [4.791, 5.529, 8.081], [1.016, 2.558, 11.366], [4.711, 3.155, 19.277], [1.972, 9.331, 8.097], [1.638, 6.504, 7.142], [4.507, 1.014, 10.533], [4.806, 0.714, 19.733], [5.415, 5.171, 11.917], [9.27, 1.555, 6.814], [6.573, 7.714, 6.072], [9.523, 5.095, 12.819], [0.367, 1.914, 6.537], [4.869, 4.063, 5.886], [0.467, 4.688, 15.774], [4.868, 2.918, 8.22], [9.285, 6.987, 6.532], [3.149, 9.836, 9.089], [6.829, 4.899, 12.638], [9.59, 3.572, 8.859], [6.321, 9.27, 5.599], [8.544, 1.686, 12.281], [9.541, 9.507, 8.44], [0.873, 9.236, 12.284], [3.066, 2.214, 6.299], [1.172, 3.788, 10.282], [0.346, 6.641, 6.141], [2.636, 7.43, 18.686], [7.774, 4.913, 21.014], [0.914, 8.594, 19.1], [2.734, 0.824, 23.624], [6.091, 3.4, 21.488], [7.984, 9.915, 23.145], [4.522, 9.757, 21.066], [6.233, 7.51, 25.158], [1.606, 6.552, 15.362], [5.063, 1.338, 13.142], [2.128, 5.96, 17.245], [9.627, 1.838, 19.476], [9.734, 6.071, 23.635], [2.73, 4.697, 25.108], [7.987, 3.407, 24.731], [2.788, 3.37, 20.707], [4.485, 8.658, 24.729], [7.982, 0.564, 19.501], [0.985, 7.187, 23.342], [4.483, 1.942, 23.338], [4.484, 7.19, 23.34], [2.732, 9.948, 25.092], [1.099, 6.684, 11.953], [8.006, 9.778, 21.034], [2.942, 0.194, 18.174], [6.068, 6.037, 21.542], [9.896, 2.555, 17.615], [10.193, 7.156, 15.018], [9.732, 7.51, 25.158], [2.734, 6.07, 23.635], [2.749, 0.493, 21.427], [1.154, 4.789, 21.081], [7.11, 2.685, 18.034], [8.896, 0.297, 13.009], [6.233, 6.074, 23.632], [4.532, 4.673, 20.901], [9.738, 2.257, 25.151], [3.344, 2.896, 14.642], [7.984, 8.661, 24.73], [8.266, 2.872, 13.362], [7.989, 4.666, 23.152], [0.988, 1.941, 23.333], [0.98, 9.913, 23.144], [4.55, 2.007, 17.039], [6.236, 9.953, 25.101], [3.017, 8.634, 20.43], [4.489, 9.914, 23.146], [9.739, 4.699, 25.109], [1.013, 9.798, 20.827], [2.734, 2.254, 25.158], [6.372, 0.573, 21.579], [8.904, 8.124, 17.662], [4.48, 4.663, 23.152], [4.483, 3.406, 24.733], [9.77, 5.62, 21.434], [6.234, 4.7, 25.103], [6.43, 2.056, 20.087], [6.062, 6.958, 19.236], [9.844, 7.213, 19.319], [0.367, 3.542, 19.684], [7.983, 7.19, 23.34], [9.736, 0.822, 23.625], [6.234, 2.26, 25.154], [0.984, 8.657, 24.729], [6.234, 0.824, 23.626], [2.736, 7.507, 25.161], [9.733, 9.951, 25.1], [7.985, 1.941, 23.338], [8.321, 3.084, 20.345], [1.138, 6.107, 19.521], [0.987, 3.406, 24.731], [0.984, 4.662, 23.15], [6.21, 8.712, 20.435], [6.121, 2.882, 15.359], [0.397, 10.002, 15.043], [2.165, 2.876, 17.684], [5.659, 10.036, 15.844], [9.582, 5.691, 17.794], [8.368, 6.872, 16.157], [4.163, 6.235, 19.496], [2.088, 8.402, 16.738], [8.001, 6.716, 19.934], [0.59, 4.231, 17.609], [6.345, 4.896, 19.404], [9.741, 0.608, 21.446], [2.806, 5.767, 21.6], [0.926, 0.839, 19.547], [4.871, 8.345, 15.856], [6.958, 6.254, 17.462], [2.964, 0.18, 15.433], [9.814, 9.033, 13.618], [4.707, 1.461, 15.172], [8.37, 8.779, 14.852], [5.554, 9.584, 12.069], [9.668, 8.62, 20.872], [1.543, 10.238, 16.58], [9.123, 7.587, 12.242], [2.44, 5.289, 14.198], [6.376, 7.404, 15.342], [3.005, 1.804, 19.255], [4.659, 4.996, 16.665], [5.924, 3.914, 17.309]]}, "run_times": ["melt and quench of 2 cells with the learned potential PET-MAD, 64 runs (174 atoms): 2,227 to 6,177 s each on 4 vCPUs (AMD EPYC, Intel Xeon).", "r²SCAN relaxation, 127 runs (174 atoms): 573 to 6,241 s each on 16 vCPUs (AMD EPYC, Intel Xeon).", "HSE06 single point, 4 runs (174 atoms): 844 to 1,177 s each on 16 vCPUs (AMD EPYC)."]}